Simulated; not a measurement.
{"series": "Responses to fields and strains: Wurtzites with 3 Si on cation sites and 1 cation vacancy, in a cell of 48 formula units, stress-free", "what_changes": "the host", "about": "These values are gathered from the members' own records, and the series may have further members that aren't given here. A pair of members is compared in the methods that have both. The methods disagree on it if two put it in opposite orders, each by more than any stated margin, and it's otherwise too close to tell if one is within that margin. Signs are counted likewise. A percentage is null where the mean size is within the margin. Agreement between methods doesn't show that they're right.", "quantities": [{"quantity": "the wurtzite phase's static permittivity along c", "methods_and_checks": [{"for": ["AlN", "Al0.75Sc0.25N", "Al0.67Sc0.33N"], "about": "DFT, for one domain at 0 K, from structures that the learned potential PET-MAD proposed. Each functional has its own relaxations. Against measurements, the static permittivity of stress-free cells in r²SCAN+rVV10 had errors of −35 to +15% (9 values) in AlN and its alloys."}, {"for": ["GaN"], "about": "DFT, for one domain at 0 K, from structures that the learned potential PET-MAD proposed. Each functional has its own relaxations. Against measurements, the static permittivity of stress-free cells in r²SCAN+rVV10 had errors of +0 to +1% (2 values) in GaN."}], "members": [{"member": "AlN", "r²SCAN+rVV10": 9.31, "r²SCAN": 9.33, "PBEsol": 10.0, "LDA": 9.75, "HSE06": 9.31}, {"member": "GaN", "r²SCAN+rVV10": 10.56, "r²SCAN": 10.64, "PBEsol": 11.22, "LDA": 10.75, "HSE06": 10.31}, {"member": "Al0.75Sc0.25N", "r²SCAN+rVV10": 12.28, "r²SCAN": 12.24, "PBEsol": 13.14, "LDA": 12.93, "HSE06": 12.07}, {"member": "Al0.67Sc0.33N", "r²SCAN+rVV10": 13.17, "r²SCAN": 13.08, "PBEsol": 14.08, "LDA": 13.96, "HSE06": 12.87}], "agreement": {"margin": 0.05, "all methods": {"on_each_member's_sign": {"agree": 4, "disagree": 0}, "on_each_pair's_order": {"agree": 6, "disagree": 0}}, "r²SCAN against r²SCAN+rVV10": {"on_each_member's_sign": {"agree": 4, "disagree": 0}, "on_each_pair's_order": {"agree": 6, "disagree": 0}, "mean_difference": -0.0075, "mean_absolute_difference_as_percent_of_the_mean_size": 0.5, "mean_absolute_difference_in_changes_between_members_as_percent_of_their_mean_size": 4.3}, "PBEsol against r²SCAN+rVV10": {"on_each_member's_sign": {"agree": 4, "disagree": 0}, "on_each_pair's_order": {"agree": 6, "disagree": 0}, "mean_difference": 0.78, "mean_absolute_difference_as_percent_of_the_mean_size": 6.9, "mean_absolute_difference_in_changes_between_members_as_percent_of_their_mean_size": 6.9}, "LDA against r²SCAN+rVV10": {"on_each_member's_sign": {"agree": 4, "disagree": 0}, "on_each_pair's_order": {"agree": 6, "disagree": 0}, "mean_difference": 0.518, "mean_absolute_difference_as_percent_of_the_mean_size": 4.6, "mean_absolute_difference_in_changes_between_members_as_percent_of_their_mean_size": 15.1}, "HSE06 against r²SCAN+rVV10": {"on_each_member's_sign": {"agree": 4, "disagree": 0}, "on_each_pair's_order": {"agree": 6, "disagree": 0}, "mean_difference": -0.19, "mean_absolute_difference_as_percent_of_the_mean_size": 1.7, "mean_absolute_difference_in_changes_between_members_as_percent_of_their_mean_size": 7.1}}}, {"quantity": "the wurtzite phase's e33, in C/m²", "methods_and_checks": [{"for": ["AlN", "Al0.75Sc0.25N", "Al0.67Sc0.33N"], "about": "DFT, for one domain at 0 K, from structures that the learned potential PET-MAD proposed. Each functional has its own relaxations. Against measurements, the constants e of stress-free cells in r²SCAN+rVV10 had errors of −13 to +24% (14 values) in AlN and its alloys."}, {"for": ["GaN"], "about": "DFT, for one domain at 0 K, from structures that the learned potential PET-MAD proposed. Each functional has its own relaxations. This quantity wasn't checked against measurements in GaN."}], "members": [{"member": "AlN", "r²SCAN+rVV10": 1.51, "r²SCAN": 1.46, "PBEsol": 1.6, "LDA": 1.66, "HSE06": 1.53}, {"member": "GaN", "r²SCAN+rVV10": 0.81, "r²SCAN": 0.75, "PBEsol": 0.78, "LDA": 0.84, "HSE06": 0.79}, {"member": "Al0.75Sc0.25N", "r²SCAN+rVV10": 2.23, "r²SCAN": 2.14, "PBEsol": 2.36, "LDA": 2.47, "HSE06": 2.23}, {"member": "Al0.67Sc0.33N", "r²SCAN+rVV10": 2.4, "r²SCAN": 2.28, "PBEsol": 2.53, "LDA": 2.69, "HSE06": 2.38}], "agreement": {"margin": 0.015, "all methods": {"on_each_member's_sign": {"agree": 4, "disagree": 0}, "on_each_pair's_order": {"agree": 6, "disagree": 0}}, "r²SCAN against r²SCAN+rVV10": {"on_each_member's_sign": {"agree": 4, "disagree": 0}, "on_each_pair's_order": {"agree": 6, "disagree": 0}, "mean_difference": -0.08, "mean_absolute_difference_as_percent_of_the_mean_size": 4.6, "mean_absolute_difference_in_changes_between_members_as_percent_of_their_mean_size": 4.4}, "PBEsol against r²SCAN+rVV10": {"on_each_member's_sign": {"agree": 4, "disagree": 0}, "on_each_pair's_order": {"agree": 6, "disagree": 0}, "mean_difference": 0.08, "mean_absolute_difference_as_percent_of_the_mean_size": 5.5, "mean_absolute_difference_in_changes_between_members_as_percent_of_their_mean_size": 9.5}, "LDA against r²SCAN+rVV10": {"on_each_member's_sign": {"agree": 4, "disagree": 0}, "on_each_pair's_order": {"agree": 6, "disagree": 0}, "mean_difference": 0.178, "mean_absolute_difference_as_percent_of_the_mean_size": 10.2, "mean_absolute_difference_in_changes_between_members_as_percent_of_their_mean_size": 15.8}, "HSE06 against r²SCAN+rVV10": {"on_each_member's_sign": {"agree": 4, "disagree": 0}, "on_each_pair's_order": {"agree": 6, "disagree": 0}, "mean_difference": -0.005, "mean_absolute_difference_as_percent_of_the_mean_size": 0.9, "mean_absolute_difference_in_changes_between_members_as_percent_of_their_mean_size": 2.6}}}, {"quantity": "the wurtzite phase's d33 with its plane clamped, in pm/V", "methods_and_checks": [{"for": ["AlN", "Al0.75Sc0.25N", "Al0.67Sc0.33N"], "about": "DFT, for one domain at 0 K, from structures that the learned potential PET-MAD proposed. Each functional has its own relaxations. Against measurements, the constants d of stress-free cells in r²SCAN+rVV10 had errors of −22 to +28% (9 values) in AlN and its alloys."}, {"for": ["GaN"], "about": "DFT, for one domain at 0 K, from structures that the learned potential PET-MAD proposed. Each functional has its own relaxations. This quantity wasn't checked against measurements in GaN."}], "members": [{"member": "AlN", "r²SCAN+rVV10": 4.04, "r²SCAN": 3.92, "PBEsol": 4.66, "LDA": 4.62, "HSE06": 4.14}, {"member": "GaN", "r²SCAN+rVV10": 2.06, "r²SCAN": 1.92, "PBEsol": 2.1, "LDA": 2.12, "HSE06": 2.01}, {"member": "Al0.75Sc0.25N", "r²SCAN+rVV10": 9.25, "r²SCAN": 8.79, "PBEsol": 10.9, "LDA": 11.12, "HSE06": 9.31}, {"member": "Al0.67Sc0.33N", "r²SCAN+rVV10": 11.78, "r²SCAN": 10.98, "PBEsol": 14.03, "LDA": 14.69, "HSE06": 11.67}], "agreement": {"margin": 0.05, "all methods": {"on_each_member's_sign": {"agree": 4, "disagree": 0}, "on_each_pair's_order": {"agree": 6, "disagree": 0}}, "r²SCAN against r²SCAN+rVV10": {"on_each_member's_sign": {"agree": 4, "disagree": 0}, "on_each_pair's_order": {"agree": 6, "disagree": 0}, "mean_difference": -0.38, "mean_absolute_difference_as_percent_of_the_mean_size": 5.6, "mean_absolute_difference_in_changes_between_members_as_percent_of_their_mean_size": 6.9}, "PBEsol against r²SCAN+rVV10": {"on_each_member's_sign": {"agree": 4, "disagree": 0}, "on_each_pair's_order": {"agree": 6, "disagree": 0}, "mean_difference": 1.14, "mean_absolute_difference_as_percent_of_the_mean_size": 16.8, "mean_absolute_difference_in_changes_between_members_as_percent_of_their_mean_size": 22.3}, "LDA against r²SCAN+rVV10": {"on_each_member's_sign": {"agree": 4, "disagree": 0}, "on_each_pair's_order": {"agree": 6, "disagree": 0}, "mean_difference": 1.35, "mean_absolute_difference_as_percent_of_the_mean_size": 20.0, "mean_absolute_difference_in_changes_between_members_as_percent_of_their_mean_size": 28.6}, "HSE06 against r²SCAN+rVV10": {"on_each_member's_sign": {"agree": 4, "disagree": 0}, "on_each_pair's_order": {"agree": 6, "disagree": 0}, "mean_difference": 0.0, "mean_absolute_difference_as_percent_of_the_mean_size": 1.2, "mean_absolute_difference_in_changes_between_members_as_percent_of_their_mean_size": 2.2}}}, {"quantity": "the wurtzite phase's thickness coupling kt², in %", "methods_and_checks": [{"for": ["AlN", "Al0.75Sc0.25N", "Al0.67Sc0.33N"], "about": "DFT, for one domain at 0 K, from structures that the learned potential PET-MAD proposed. Each functional has its own relaxations. Against measurements, the coupling of stress-free cells in r²SCAN+rVV10 had errors of −4 to +94% (7 values) in AlN and its alloys."}, {"for": ["GaN"], "about": "DFT, for one domain at 0 K, from structures that the learned potential PET-MAD proposed. Each functional has its own relaxations. This quantity wasn't checked against measurements in GaN."}], "members": [{"member": "AlN", "r²SCAN+rVV10": 6.9, "r²SCAN": 6.5, "PBEsol": 7.8, "LDA": 8.1, "HSE06": 7.1}, {"member": "GaN", "r²SCAN+rVV10": 1.8, "r²SCAN": 1.5, "PBEsol": 1.6, "LDA": 1.8, "HSE06": 1.7}, {"member": "Al0.75Sc0.25N", "r²SCAN+rVV10": 16.0, "r²SCAN": 14.8, "PBEsol": 18.1, "LDA": 19.4, "HSE06": 16.3}, {"member": "Al0.67Sc0.33N", "r²SCAN+rVV10": 19.5, "r²SCAN": 17.8, "PBEsol": 22.2, "LDA": 24.3, "HSE06": 19.6}], "agreement": {"margin": 0.15, "all methods": {"on_each_member's_sign": {"agree": 4, "disagree": 0}, "on_each_pair's_order": {"agree": 6, "disagree": 0}}, "r²SCAN against r²SCAN+rVV10": {"on_each_member's_sign": {"agree": 4, "disagree": 0}, "on_each_pair's_order": {"agree": 6, "disagree": 0}, "mean_difference": -0.9, "mean_absolute_difference_as_percent_of_the_mean_size": 8.1, "mean_absolute_difference_in_changes_between_members_as_percent_of_their_mean_size": 8.0}, "PBEsol against r²SCAN+rVV10": {"on_each_member's_sign": {"agree": 4, "disagree": 0}, "on_each_pair's_order": {"agree": 6, "disagree": 0}, "mean_difference": 1.38, "mean_absolute_difference_as_percent_of_the_mean_size": 13.3, "mean_absolute_difference_in_changes_between_members_as_percent_of_their_mean_size": 15.9}, "LDA against r²SCAN+rVV10": {"on_each_member's_sign": {"agree": 4, "disagree": 0}, "on_each_pair's_order": {"agree": 6, "disagree": 0}, "mean_difference": 2.35, "mean_absolute_difference_as_percent_of_the_mean_size": 21.3, "mean_absolute_difference_in_changes_between_members_as_percent_of_their_mean_size": 26.7}, "HSE06 against r²SCAN+rVV10": {"on_each_member's_sign": {"agree": 4, "disagree": 0}, "on_each_pair's_order": {"agree": 6, "disagree": 0}, "mean_difference": 0.125, "mean_absolute_difference_as_percent_of_the_mean_size": 1.6, "mean_absolute_difference_in_changes_between_members_as_percent_of_their_mean_size": 2.1}}}, {"quantity": "the wurtzite phase's C33, in GPa", "methods_and_checks": [{"for": ["AlN", "Al0.75Sc0.25N", "Al0.67Sc0.33N"], "about": "DFT, for one domain at 0 K, from structures that the learned potential PET-MAD proposed. Each functional has its own relaxations. Against measurements, the stiffness of stress-free cells in r²SCAN+rVV10 had errors of −16 to +14% (19 values) in AlN and its alloys."}, {"for": ["GaN"], "about": "DFT, for one domain at 0 K, from structures that the learned potential PET-MAD proposed. Each functional has its own relaxations. Against measurements, the stiffness of stress-free cells in r²SCAN+rVV10 had errors of −2 to +5% (5 values) in GaN."}], "members": [{"member": "AlN", "r²SCAN+rVV10": 374.0, "r²SCAN": 374.0, "PBEsol": 343.0, "LDA": 359.0, "HSE06": 370.0}, {"member": "GaN", "r²SCAN+rVV10": 394.0, "r²SCAN": 390.0, "PBEsol": 372.0, "LDA": 397.0, "HSE06": 392.0}, {"member": "Al0.75Sc0.25N", "r²SCAN+rVV10": 241.0, "r²SCAN": 244.0, "PBEsol": 216.0, "LDA": 223.0, "HSE06": 240.0}, {"member": "Al0.67Sc0.33N", "r²SCAN+rVV10": 204.0, "r²SCAN": 207.0, "PBEsol": 181.0, "LDA": 183.0, "HSE06": 204.0}], "agreement": {"margin": 1.5, "all methods": {"on_each_member's_sign": {"agree": 4, "disagree": 0}, "on_each_pair's_order": {"agree": 6, "disagree": 0}}, "r²SCAN against r²SCAN+rVV10": {"on_each_member's_sign": {"agree": 4, "disagree": 0}, "on_each_pair's_order": {"agree": 6, "disagree": 0}, "mean_difference": 0.5, "mean_absolute_difference_as_percent_of_the_mean_size": 0.8, "mean_absolute_difference_in_changes_between_members_as_percent_of_their_mean_size": 3.4}, "PBEsol against r²SCAN+rVV10": {"on_each_member's_sign": {"agree": 4, "disagree": 0}, "on_each_pair's_order": {"agree": 6, "disagree": 0}, "mean_difference": -25.2, "mean_absolute_difference_as_percent_of_the_mean_size": 8.3, "mean_absolute_difference_in_changes_between_members_as_percent_of_their_mean_size": 4.1}, "LDA against r²SCAN+rVV10": {"on_each_member's_sign": {"agree": 4, "disagree": 0}, "on_each_pair's_order": {"agree": 6, "disagree": 0}, "mean_difference": -12.8, "mean_absolute_difference_as_percent_of_the_mean_size": 4.7, "mean_absolute_difference_in_changes_between_members_as_percent_of_their_mean_size": 10.7}, "HSE06 against r²SCAN+rVV10": {"on_each_member's_sign": {"agree": 4, "disagree": 0}, "on_each_pair's_order": {"agree": 6, "disagree": 0}, "mean_difference": -1.75, "mean_absolute_difference_as_percent_of_the_mean_size": 0.6, "mean_absolute_difference_in_changes_between_members_as_percent_of_their_mean_size": 1.8}}}]}